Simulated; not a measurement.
{"formula": "AgScTiS4", "space_group": "Imma", "property": "infrared spectrum", "method": {"name": "r²SCAN, from the harmonic vibrations at Γ and the Born charges", "program": "dft", "known_error": "In our tests of r²SCAN on 200 measured infrared and Raman lines of 41 crystals, half of the frequencies were within 1.6% and nine in ten within 7%, soft ones worst, but no intensity was compared with a measurement."}, "notes": ["By symmetry, the optical modes are 5Ag + 2B1g + 4B2g + 4B3g, seen in Raman spectra alone; 8B1u + 6B2u + 6B3u, seen in infrared spectra alone; and 4Au, seen in neither.", "Only a few kinds of bond are examined in naming a mode's motion, so it may also stretch others.", "The lines are at their harmonic, transverse frequencies, and a negative one is imaginary. Stability away from Γ wasn't calculated. Intensities are areas, averaged over directions and for a mole of the formula as it's written. A relative one has the largest as 100, and is null where symmetry forbids the line. Brackets give the direction of the field that is absorbed. Only the main shares of the kinetic energy are given.", "The remaining notes are on the crystal's structure and ground state.", "r²SCAN puts Cu's and Ag's filled d levels too high, so such a compound's gap is typically 0.6 to 1.1 eV too narrow, and can close."], "caution": "Some of these results are doubtful; see the notes after them.", "values": {"infrared_active_lines": 20, "strongest_line_cm-1": null}, "structure": {"cell": {"a": 7.278, "b": 7.552, "c": 10.517}, "sites": [["Ag", "4e", 0, 0.25, 0.6302], ["Sc", "4a", 0, 0, 0], ["Ti", "4c", 0.25, 0.25, 0.25], ["S", "8h", 0, 0.0295, 0.2458], ["S", "8i", 0.2368, 0.25, 0.0192]], "relaxed_in": "r²SCAN", "starting_structure": "a calculated one from the Alexandria database"}, "ground_state": {"method": "r²SCAN", "program": "dft", "energy_above_hull_meV_per_atom": 0, "magnetic_order": "none"}, "notes_on_the_results": {"notes": ["In r²SCAN the gap is only 0.08 eV, under our limit of 0.1 eV, below which the response to a field may not be converged. So the spectrum's numbers are only as calculated, and the instability is unsure too. None but the number of lines counts as a value.", "The mode at 64i cm⁻¹ would give the strongest line if its frequency were real.", "The Born charges, as means over directions and each element's atoms, are 1.00 for Ag, 3.82 for Sc, 6.60 for Ti and −2.85 for S. A line's dipole needn't follow from the mean Born charges, since their principal values run from 1.70 to 6.77 for Sc, from 4.30 to 9.19 for Ti and from −4.50 to −1.83 for S.", "An imaginary frequency means that in r²SCAN the crystal would distort along that vibration. Moving the atoms along the vibration at 64i cm⁻¹ would lower the space group to Ima2.", "The highest longitudinal wave lies at 387 cm⁻¹."]}, "run_times": {"this_property": ["r²SCAN DFPT Γ-point phonons, permittivity and Born charges with their ground state (14 atoms, 5×5×5 k-mesh, 10×10×10 k-mesh for the density and further k-points of its own for the field's response): 3.5 min on 16 vCPUs (AMD EPYC)."]}}